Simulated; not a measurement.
{"formula": "In3VO7", "space_group": "Cmcm", "property": "electric field gradients and quadrupole couplings", "method": {"name": "r²SCAN", "program": "dft", "known_error": "In our tests on 74 crystals, 83 quadrupole couplings of various elements lay typically 10% from the measured ones, and within 25% four times in five, though small ones can be far off."}, "notes": ["The gradients are for atoms at rest. Vzz is the tensor's principal value of largest size. A coupling is the size of eQVzz/h, for the isotope's tabulated quadrupole moment Q (Stone, IAEA, INDC(NDS)-0833, 2021). A site's number counts its element's sites in the structure's order.", "Spin–orbit coupling is left out, which can move the gradients at and beside In. In our tests it moved some heavy elements' by next to nothing, and Bi's in Bi₂Se₃ by over half.", "The remaining notes are on the crystal's structure and ground state.", "The gap in r²SCAN is typically 20 to 30% too narrow, by our tests."], "caution": "Some of these results are doubtful; see the notes after them.", "values": {"sites": {"In1": {"Vzz_1e21_V_per_m2": 7.33, "asymmetry": 0.3, "Vzz_axis": "along b", "isotope": "115In", "quadrupole_coupling_size_MHz": 137, "highest_NQR_line_MHz": 22.6}, "In2": {"Vzz_1e21_V_per_m2": 10.8, "asymmetry": 0.41, "Vzz_axis": "at 48° to its shortest bond (to O)", "isotope": "115In", "quadrupole_coupling_size_MHz": 201, "highest_NQR_line_MHz": 33.1}, "V": {"Vzz_1e21_V_per_m2": -7.55, "asymmetry": 0.38, "isotope": "51V", "quadrupole_coupling_size_MHz": 9.49, "highest_NQR_line_MHz": 2.0}, "O1": {"Vzz_1e21_V_per_m2": 2.25, "asymmetry": 0.71, "isotope": "17O", "quadrupole_coupling_size_MHz": 1.39, "highest_NQR_line_MHz": 0.387}, "O2": {"Vzz_1e21_V_per_m2": -1.05, "asymmetry": 0.39, "isotope": "17O", "quadrupole_coupling_size_MHz": 0.653, "highest_NQR_line_MHz": 0.191}, "O3": {"Vzz_1e21_V_per_m2": 1.88, "asymmetry": 0.92, "isotope": "17O", "quadrupole_coupling_size_MHz": 1.16, "highest_NQR_line_MHz": 0.311}, "O4": {"Vzz_1e21_V_per_m2": -2.95, "asymmetry": 0.14, "isotope": "17O", "quadrupole_coupling_size_MHz": 1.83, "highest_NQR_line_MHz": 0.546}}}, "structure": {"cell": {"a": 10.263, "b": 7.384, "c": 6.953}, "sites": [["In", "4c", 0, 0.4403, 0.25], ["In", "8d", 0.25, 0.25, 0], ["V", "4c", 0, 0.9779, 0.25], ["O", "4a", 0, 0, 0], ["O", "8e", 0.3652, 0, 0], ["O", "8g", 0.1268, 0.1952, 0.25], ["O", "8g", 0.1326, 0.8257, 0.25]], "relaxed_in": "r²SCAN", "starting_structure": "a calculated one from the Alexandria database"}, "ground_state": {"method": "r²SCAN", "program": "dft", "energy_above_hull_meV_per_atom": 66, "magnetic_order": "none"}, "notes_on_the_results": {"notes": ["By Löwdin's projections, In1's p orbital along the axis of Vzz holds 0.35 electrons, and the two across it 0.38 each on average; In2's p orbital along the axis of Vzz holds 0.35 electrons, and the two across it 0.39 each on average. These counts move charge from anions to cations, so they compare only between sites with like neighbours, and to about 0.03 electron. In our tests an imbalance of under 0.2 electron followed the gradient poorly.", "Where the asymmetry is near 1, Vzz's sign and axis say little."]}, "run_times": {"this_property": ["r²SCAN single point with electric field gradients (22 atoms, 144 k-points): 23 s on 4 vCPUs (AMD EPYC).", "r²SCAN single point (22 atoms, 144 k-points): 31 s on 4 vCPUs (AMD EPYC).", "Together these used 3.6 vCPU-minutes."]}}